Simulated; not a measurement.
{"formula": "Ti2Co", "space_group": "Cmcm", "property": "relaxed structure and formation energy", "method": {"name": "r²SCAN", "program": "dft", "known_error": "On magnetic metals in our tests, it missed measured formation enthalpies by 0.08 eV per atom and volumes by 2% on average. Its competing phases and elements may have used any of our builds. Put on one zero, their energies agreed within 0.13 meV per atom in nine of ten, but about one magnetic run in fifty ended in another state."}, "notes": ["A learned potential took the relaxation's first steps, and DFT finished it. No distortion of lower symmetry was looked for, except any that an order of spins or orbitals brings, so the crystal may be unstable against one.", "The hull is built from a list of measured and predicted phases of these elements, in the same method. Most of those were relaxed by a learned potential and then loosely by DFT, which in a few left the potential's cell as it was.", "In our tests the cohesive energies of 22 transition metals missed by 0.4 eV per atom on average, and a compound carries its elements' errors in proportion.", "The states at the Fermi level are averaged over about 0.1 eV.", "A label such as Ti1 counts that element's sites, in the structure's order.", "The formation energy is relative to ω-Ti (lower in r²SCAN than its usual form) and ferromagnetic fcc Co (lower in r²SCAN than its usual form).", "r²SCAN puts the magnetic metals Cr, Fe and Co too low in energy beside many of their compounds, so one that has been made can seem unstable, most of all where that element is among its competing phases. In our tests, the formation energies of CoSb, Co₂P, Zr₂Co, HfCo₂, FeGe, FeSi and Cr₃Si lay about 0.1 to 0.2 eV per atom above measured ones, but those of Pt's alloys with Cr or Fe (CrPt₃, FePt, FePt₃ and Fe₃Pt) lay about as far below.", "r²SCAN can give a metal moments that are too large, or that the real one lacks, and can choose the wrong order."], "structure": {"cell": {"a": 3.073, "b": 13.216, "c": 4.283}, "sites": [["Ti", "4c", 0, 0.0779, 0.25], ["Ti", "4c", 0, 0.7631, 0.25], ["Co", "4c", 0, 0.4216, 0.25]], "relaxed_in": "r²SCAN", "before_relaxation": {"source": "a calculated one from the Open Quantum Materials Database", "space_group": "Cmcm", "cell": {"a": 3.066, "b": 12.941, "c": 4.253}, "sites": [["Ti", "4c", 0, 0.0778, 0.25], ["Ti", "4c", 0, 0.7601, 0.25], ["Co", "4c", 0, 0.4221, 0.25]]}}, "values": {"formation_energy_eV_per_atom": -0.229, "energy_above_hull_meV_per_atom": 43, "cohesive_energy_eV_per_atom": 4.93, "band_gap_eV": 0.0, "states_at_fermi_level_per_eV_per_atom": 0.81, "unenhanced_sommerfeld_coefficient_mJ_per_K2_per_mol_of_atoms": 1.92, "density_g_per_cm3": 5.91, "volume_Å3_per_atom": 14.5, "magnetic_order": "ferrimagnetic", "kind_of_order_is_decided_in_this_method": true, "net_moment_μB_per_formula_unit": 0.03, "dimensions_of_bonding": 3, "is_polar": false, "nearest_neighbours_Å": {"Ti–Co": 2.58}, "neighbours": {"Ti1": "6 Co (2 at 2.58 and 4 at 2.64 Å) and 8 Ti at 2.89 to 3.07 Å", "Ti2": "2 Co at 2.60 Å and 10 Ti at 2.66 to 3.07 Å", "Co": "8 Ti (2 at 2.58, 2 at 2.60 and 4 at 2.64 Å) and 2 Co at 2.98 Å"}, "lowest_mixture_of_other_formulas": [{"formula": "TiCo", "space_group": "Pm-3m", "share_of_atoms": 0.667, "formation_energy_eV_per_atom": -0.408, "structure_is_from": "the Materials Project"}, {"formula": "Ti", "share_of_atoms": 0.333}], "energy_above_that_mixture_meV_per_atom": 43}, "measured": ["Measured on Ti2Co (Fd-3m): Sommerfeld coefficient 1.95 mJ/(K² mol of atoms) (by heat capacity, on a single crystal).", "Measured on Ti2Co (Fd-3m): band gap 0 eV (a metal, no gap).", "Measured on Ti2Co (Fd-3m): volume 12.70 Å³/atom (diffraction)."], "notes_on_the_results": {"notes": ["Another structure of this formula, one built by analogy with a form of Ti₂Rh, in space group I4/mmm, lies 29 meV per atom below the crystal. That structure has a formation energy of −0.258 eV per atom and 14.4 Å³ per atom, and is listed with 3 atoms in its primitive cell. On its own mesh of k-points, that structure's gap is zero in r²SCAN.", "Another structure of this formula, one from the Materials Project in space group Fd-3m, lies 22 meV per atom above the crystal."]}, "run_times": {"relaxation_and_ground_state": ["The learned potential PET-OMat, first guess at the structure, which DFT may not use (6 atoms): 11 s on 4 vCPUs (AMD EPYC).", "r²SCAN single point, 3 runs (6 atoms, spin-polarised): from 43 s (360 k-points, light settings) to 3.5 min (144 k-points) on 4 vCPUs (Intel Xeon), summing to 5.3 min.", "r²SCAN single point, 2 runs (12 atoms, spin-polarised, light settings): 8 s (180 k-points) and 26 s (192 k-points) on 16 vCPUs.", "r²SCAN relaxation, 3 runs (spin-polarised): from 10 s (6 atoms, 1,080 k-points, 4 steps) to 62 s (12 atoms, 245 k-points, 7 steps) on 16 vCPUs, summing to 88 s.", "r²SCAN single point, 12 runs: from 15 s (6 atoms, 360 k-points, light settings) to 61 s (6 atoms, 1,080 k-points, spin-polarised) on 4 vCPUs (Intel Xeon), summing to 6.3 min.", "r²SCAN single point, 9 runs (12 atoms, spin-polarised): from 9 s (200 k-points, light settings) to 44 s (528 k-points) on 16 vCPUs (Intel Xeon), summing to 2.9 min.", "r²SCAN single point with band energies (6 atoms, 1,080 k-points, bands at 418 k-points, spin-polarised): 24 s on 16 vCPUs (Intel Xeon).", "Together these used 2.2 vCPU-hours."]}}